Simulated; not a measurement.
{"formula": "BiPS4", "space_group": "Ibca", "property": "doping limits", "method": {"name": "r²SCAN+rVV10 supercells of the charged native defects, at one k-point, corrected for their size, and set against HSE06's band edges", "program": "VASP 6.6.1, with our DFT code for the band edges and the permittivity, and pydefect 0.10.1 for the correction", "known_error": "Where two crystals' limits differed by 0.75 eV or more, the one with the lower value had reached the higher measured carrier density in 26 of 26 p-type pairs, mostly against three oxides, and 36 of 47 n-type ones, and in wide gaps the limits can be too hopeful by 0.7 eV or more."}, "notes": ["A limit is the Fermi level at which the first of these native defects costs nothing, and says nothing of whether a dopant dissolves or is shallow.", "The remaining notes are on the crystal's structure and ground state.", "Without spin–orbit coupling, the gap in r²SCAN+rVV10 of a compound of Pb, Bi or Po can be far wider than the real one, as it is in PbTe and Bi₂Te₃.", "With spin–orbit coupling a gap in r²SCAN+rVV10 is usually too narrow, so it needn't be nearer the real one than the gap without."], "caution": "The crystal's structure or ground state is in some doubt; see the notes after the results.", "values": {"host_band_gap_eV": 2.29, "p_type_limit_above_valence_band_eV": null, "n_type_limit_below_conduction_band_eV": 0.42, "growth_for_these_limits": "the best for each doping"}, "structure": {"cell": {"a": 11.058, "b": 10.6, "c": 19.535}, "sites": [["Bi", "8e", 0, 0.25, 0.1059], ["Bi", "8e", 0, 0.25, 0.3624], ["P", "8c", 0.0366, 0, 0.25], ["P", "8d", 0.25, 0.2814, 0], ["S", "16f", 0.0707, 0.0046, 0.6646], ["S", "16f", 0.0958, 0.1108, 0.4964], ["S", "16f", 0.1409, 0.1584, 0.2578], ["S", "16f", 0.2404, 0.1738, 0.0864]], "relaxed_in": "r²SCAN+rVV10", "starting_structure": "a measured one from the Crystallography Open Database"}, "ground_state": {"method": "r²SCAN+rVV10", "program": "our DFT code", "energy_above_hull_meV_per_atom": 0, "magnetic_order": "none"}, "notes_on_the_results": {"notes": ["The limits are from vacancies of Bi, P and S; the vacancy of a whole PS₄ ion; interstitial Bi, P and S; the antisites S on Bi, S on P, P on Bi, Bi on S and P on S. Of the sites of S, only three were calculated. Net charges are in brackets, with any spin. With its electrons paired, each is taken at its usual charges. Unpaired electrons are tried where one of those states has a level for them. A listed state needn't be the defect's stable one anywhere in the gap, and at a high charge may include carriers that the host traps beside it. No molecular ion was calculated as an interstitial. The supercell has 48 atoms, and its images lie 10.6 Å apart. There, at one mean-value k-point, away from Γ, VASP relaxed 44 defect structures with PBEsol, and then, with r²SCAN+rVV10, each defect's best at each charge that it held. A relaxation stops, often at its first step in the second functional, once it is predicted to gain under 4 meV more in the first or 8 meV in the second, and that gain is counted. One that runs out of steps may have up to 50 meV left. The size correction (after Kumagai and Oba) uses a static permittivity taken as 25 to 96 by axis. In our DFT code's perturbation theory with r²SCAN a polar vibration is too near zero in frequency to fix the permittivity, and that vibration is taken as real and very soft.", "Aligned by the mean electrostatic potential, HSE06's valence-band top lies 0.38 eV below r²SCAN+rVV10's, and its conduction-band bottom 0.13 eV above r²SCAN+rVV10's, whose gap is 1.78 eV with the supercell's settings. These values leave out spin–orbit coupling, which narrows the ground state's gap by 0.38 eV. The chemical potentials are bounded by the crystal's competing phases, calculated in our DFT code with r²SCAN+rVV10 at 0 K. Any lower form of its own formula is ignored.", "p-type limit: not settled, since the whole cell rearranged around one form of interstitial Bi (5+), interstitial Bi (6+), interstitial Bi (4+), one form of interstitial P (5+), interstitial P (4+) and one form of P on Bi (2+), which might pin first. The structures that did settle put it at 0.82 eV or more, counted from the valence-band top into the gap. With the Fermi level at that value, interstitial Bi (3+) costs nothing. This is with chemical potentials, counted from the elements at 0 K, of −1.53 eV for Bi, −0.78 eV for P and 0.00 eV for S, in equilibrium with elemental S and solid P₂S₇ from the Materials Project.", "In that growth, with the Fermi level at the valence-band top, the formation energies, in the order in which the donors would pin it, are −2.46 eV for interstitial Bi (3+), −1.85 eV for the PS₄ vacancy (3+), −1.22 eV for the S vacancy (2+), −3.01 eV for interstitial P (5+), −2.99 eV for interstitial Bi (5+), −0.50 eV for P on Bi (2+), 0.22 eV for the S vacancy (+, spin 1/2), 0.39 eV for P on Bi (+, spin 1/2), 0.53 eV for S on Bi (+) and 0.78 eV for S on P (+). Interstitial Bi (3+) has 7 S at 2.76 to 3.25 Å and 2 P at 3.14 to 3.19 Å.", "n-type limit: 0.42 eV, counted from the conduction-band bottom into the gap. With the Fermi level there, the Bi vacancy (3−) costs nothing. This is in the growth that favours n-type doping most, with chemical potentials, counted from the elements at 0 K, of −0.61 eV for Bi, −0.30 eV for P and −0.35 eV for S, in equilibrium with solid Bi₂S₃ from the Materials Project and solid Bi₄(P₂S₆)₃ (structure by analogy). The limit depends on how stable solid Bi₄(P₂S₆)₃ really is, for which only a predicted structure was used.", "In that growth, with the Fermi level at the conduction-band bottom, the formation energies, in the order in which the acceptors would pin it, are −1.26 eV for the Bi vacancy (3−), −0.96 eV for the P vacancy (5−), −0.20 eV for the P vacancy (4−, spin 1/2), 0.83 eV for the S vacancy (3−, spin 1/2), 0.68 eV for the S vacancy (2−), 0.74 eV for the Bi vacancy (2−, spin 1/2), 0.46 eV for P on S (−), 0.95 eV for interstitial S (2−), 1.05 eV for the S vacancy (−, spin 1/2), 1.31 eV for Bi on S (−) and 1.99 eV for interstitial S (−, spin 1/2). Where a defect costs more at a greater charge, by these energies it never takes that charge with the Fermi level in the gap. For a lower form of interstitial S (2−) there is only a rough estimate from PBEsol, by which it would pin the Fermi level later. Around the Bi vacancy (3−), its 8 nearest S (at first 2.75 to 3.19 Å away) move by up to 0.2 Å outwards and 0.1 Å inwards.", "A hole or an electron in a wide orbital that is made of a band's own states is taken to move with that band's edge from r²SCAN to HSE06. The formation energies above include that change, which is 0.38 eV for the Bi vacancy (2−, spin 1/2).", "The remaining notes are on the crystal's structure and ground state.", "An estimate puts this formula's other structure higher. It rests on a stored DFT result in our DFT code's r²SCAN+D4, shifted by a fit to the scale of our DFT code's r²SCAN+rVV10. Only the shift depends on a structure that a learned potential relaxed.", "The ground state's band edges weren't searched for again with spin–orbit coupling, so its gap with that may be too wide."]}, "run_times": {"this_property": ["Our DFT code, r²SCAN single point (48 atoms, 12 k-points): 49 s on 4 vCPUs (AMD EPYC).", "Our DFT code, r²SCAN single point (48 atoms, 32 k-points): 18 s on 16 vCPUs (AMD EPYC).", "Our DFT code, r²SCAN single point with band energies, 4 runs (48 atoms): from 14 s (12 k-points, bands at 4 k-points) to 41 s (12 k-points, bands at 37 k-points) on 16 vCPUs (AMD EPYC), summing to 89 s.", "Our DFT code, HSE06 single point with band energies (48 atoms, 9 k-points, bands at 2 k-points): 4.8 min on 32 vCPUs (AMD EPYC).", "Our DFT code, r²SCAN DFPT Γ-point phonons, permittivity and Born charges with their ground state (48 atoms, 16 k-points, further k-points of its own for the field's response): 6.0 min on 16 vCPUs (AMD EPYC).", "Our DFT code, r²SCAN DFPT Γ-point phonons with their ground state (48 atoms, 72 k-points): 21 min on 16 vCPUs (AMD EPYC).", "pydefect, finite-size charge corrections, 65 runs: 2 to 3 s each on 4 vCPUs (AMD EPYC), summing to 2.4 min.", "Its runs, timed or not, include those on the perfect crystal, and any on an element, but not those behind its hull of competing phases."]}}